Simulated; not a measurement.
{"formula": "Bi4In2S9", "space_group": "P-3c1", "property": "surface energy and band edges", "of": {"face": "(0 1 -1 2)", "termination": "S, with 2 S at 0.17 Å beneath it as cut"}, "method": {"name": "r²SCAN+rVV10 on a slab, with HSE06 for the band edges that are marked so", "program": "dft", "known_error": "In our tests on ten faces, ionisation energies were on average 0.4 eV off in HSE06 and 0.8 in r²SCAN, and up to 1.1 and 1.7 too low (MgO), and seven faces' affinities 0.3 and 0.4 eV off on average, and up to 0.9 and 1.2; the surface energy is untested."}, "notes": ["The cut breaks 5.3 Bi–S (2.75 to 2.76 Å) and 2.6 In–S (2.60 Å) bonds per nm², for the two new faces together.", "The slab is bare and stoichiometric. A learned potential (PET-OMat) chose its cut and starting positions, from which r²SCAN+rVV10 relaxed it, with its middle held. A reconstruction may have been missed.", "The remaining notes are on the crystal's structure and ground state.", "The ground state's band edges weren't searched for again with spin–orbit coupling, so its gap with that may be too wide. The ground state's two gaps alone don't show whether spin–orbit coupling has inverted the bands.", "Without spin–orbit coupling, the gap in r²SCAN+rVV10 of a compound of Pb, Bi or Po can be far wider than the real one, as it is in PbTe and Bi₂Te₃.", "With spin–orbit coupling a gap in r²SCAN+rVV10 is usually too narrow, unless the bands are inverted, so it needn't be nearer the real one than the gap without."], "caution": "Some of these results are doubtful; see the notes after them.", "structure": {"cell": {"a": 6.896, "c": 18.559}, "sites": [["Bi", "4d", "1/3", "2/3", 0.02], ["Bi", "4d", "1/3", "2/3", 0.3137], ["In", "4c", 0, 0, 0.1509], ["S", "6f", 0.2833, 0, 0.25], ["S", "12g", 0.0316, 0.348, 0.9142]], "relaxed_in": "r²SCAN+rVV10", "starting_structure": "a calculated one from the Alexandria database", "slab": {"atoms": 120, "thickness_A": 20.1, "surface_cell": {"a": 6.9, "b": 22.07, "gamma": 90.0}}}, "values": {"surface_energy_J_per_m2": 0.41, "ionisation_energy_eV": 5.36, "electron_affinity_eV": 4.4, "ionisation_energy_hse06_eV": 5.54, "electron_affinity_hse06_eV": 4.28, "gap_at_face_eV": 0.95, "tensile_surface_stress_averaged_over_directions_N_per_m": 0.2, "outer_atoms_move_out_from_slab_middle_A": {"S": -0.04}}, "ground_state": {"method": "r²SCAN+rVV10", "program": "dft", "energy_above_hull_meV_per_atom": 69, "magnetic_order": "none"}, "notes_on_the_results": {"notes": ["The values leave out spin–orbit coupling, which takes the crystal's gap from 0.95 to 0.61 eV, and can move both band edges. If it inverts the bands, the real face may have states that cross the gap."]}, "run_times": {"this_property": ["The learned potential PET-OMat, first guess at the structure, which DFT may not use (30 atoms): 9 s on 4 vCPUs (Intel Xeon).", "The learned potential PET-OMat, screening and relaxations of candidate slabs, 4 runs: from 2.4 min (at most 128 atoms, 1 face) to 7.0 min (at most 128 atoms, 13 faces) on 16 vCPUs (AMD EPYC), summing to 17 min.", "r²SCAN+rVV10 single point, 12 runs: from 11 s (30 atoms, 25 k-points, cell with vacuum) to 2.1 min (120 atoms, 10 k-points, cell with vacuum) on 16 vCPUs (AMD EPYC), summing to 10 min.", "r²SCAN+rVV10 single point, 2 runs (30 atoms, 9 k-points, cell with vacuum): 18 to 27 s each on 4 vCPUs (AMD EPYC).", "r²SCAN+rVV10 single point, 3 runs (30 atoms): from 19 s (50 k-points) to 2.5 min (70 k-points) on 4 vCPUs, summing to 4.6 min.", "r²SCAN+rVV10 relaxation in a fixed cell, 8 runs (cell with vacuum): from 16 s (30 atoms, 16 k-points, 6 steps) to 3.0 min (90 atoms, 4 k-points, 15 steps) on 16 vCPUs (AMD EPYC), summing to 10 min.", "r²SCAN+rVV10 single point with band energies, 4 runs: from 10 s (30 atoms, 36 k-points, bands at 1 k-point) to 2.9 min (120 atoms, 10 k-points, bands at 10 k-points, cell with vacuum) on 16 vCPUs (AMD EPYC), summing to 4.5 min.", "HSE06 single point (30 atoms, 36 k-points): 38 s on 32 vCPUs (AMD EPYC).", "HSE06 single point, 3 runs (cell with vacuum): from 43 s (30 atoms, 9 k-points) to 6.9 min (90 atoms, 3 k-points) on 16 vCPUs (AMD EPYC), summing to 8.6 min.", "Together these used 14 vCPU-hours.", "These runs were for 5 cuts of its faces together."]}}